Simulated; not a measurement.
{"formula": "LaReCdH6", "space_group": "F-43m", "property": "spin–orbit splittings at the band edges", "method": {"name": "r²SCAN with spin–orbit coupling", "program": "dft", "known_error": "In our tests on 11 semiconductors with no atom heavier than tellurium, r²SCAN's split-off energies were typically 5% under the measured ones (in Carrier and Wei, arXiv:cond-mat/0403409), while its gaps are usually too narrow, and its spin splittings have had only one test against measurement (Sakano et al., arXiv:1205.3005)."}, "notes": ["The bands, and so the gap, were made self-consistent with spin–orbit coupling, with no atom moved.", "Coordinates of k are in the reciprocal axes of the conventional cell.", "The remaining notes are on the crystal's structure and ground state.", "The gap in r²SCAN is typically 20 to 30% too narrow, by our tests.", "With spin–orbit coupling a gap in r²SCAN is usually too narrow, so it needn't be nearer the real one than the gap without."], "structure": {"cell": {"a": 7.26}, "sites": [["La", "4a", 0, 0, 0], ["Re", "4c", 0.25, 0.25, 0.25], ["Cd", "4b", 0.5, 0.5, 0.5], ["H", "24g", 0.0082, 0.25, 0.25]], "relaxed_in": "r²SCAN", "starting_structure": "a calculated one, made by putting other elements into a structure from the Materials Project or the Crystallography Open Database and relaxing it with the learned potential PET-OMat"}, "values": {"r²SCAN_gap_without_the_coupling_eV": 2.02, "r²SCAN_gap_with_the_coupling_eV": 1.85, "valence_top_at": "near k = (0.67, 0.67, 0)", "conduction_bottom_at": "L", "valence_spin_splitting_meV": 420, "conduction_spin_splitting_meV": 0, "conduction_spin_splitting_coefficient_α_eV_Å": "under 0.05"}, "ground_state": {"method": "r²SCAN", "program": "dft", "energy_above_hull_meV_per_atom": 0, "magnetic_order": "none"}, "notes_on_the_results": {"notes": ["Without the coupling, neither edge is a threefold level that lies clear of the other bands, so no split-off energy is given.", "Spins at the valence edge: the next level's spin isn't opposed to the edge's. The edge and the nearest level with an opposed spin lie 416 meV apart. The edge is a valley away from the k-points at which time reversal makes them meet, so it has no linear coefficient. Of such points the band comes nearest to the edge at X, 156 meV lower, near which its branches part by 2αk, with α of 0.08 eV Å across [1 0 0] and next to nothing along it.", "Spins at the conduction edge: the band's two branches lie within 1 meV of each other. Near L they have no splitting that is linear in k, or one with a coefficient under 0.05 eV Å. The fit gives about 0.042, which is too small to be resolved here."]}, "run_times": {"this_property": ["r²SCAN+SOC single point with band energies (9 atoms, 5×5×5 k-mesh, with a search for the band edges over many further k-points): 6 s on 16 vCPUs (Intel Xeon)."]}}